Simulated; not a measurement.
{"formula": "W3Rh2Ir3", "space_group": "Immm", "property": "electric field gradients and quadrupole couplings", "method": {"name": "r²SCAN", "program": "dft", "known_error": "These runs use's own PAW data, which differ from the ground state's."}, "notes": ["The gradients are for atoms at rest. Vzz is the tensor's principal value of largest size. A coupling is the size of eQVzz/h, for the isotope's tabulated quadrupole moment Q (Stone, IAEA, INDC(NDS)-0833, 2021). A site's number counts its element's sites in the structure's order.", "Spin–orbit coupling is left out, which can move the gradients at and beside W and Ir. In our tests it moved some heavy elements' by next to nothing, and Bi's in Bi₂Se₃ by over half.", "We haven't compared a gradient at W1 and W2 with measurement, so the known error doesn't cover it."], "caution": "Some of these results are doubtful; see the notes after them.", "values": {"sites": {"W1": {"Vzz_1e21_V_per_m2": -7.79, "asymmetry": 0.35}, "W2": {"Vzz_1e21_V_per_m2": 0.64, "asymmetry": 0.51}, "Rh": {"Vzz_1e21_V_per_m2": 1.1, "asymmetry": 0.75}, "Ir1": {"Vzz_1e21_V_per_m2": 2.74, "asymmetry": 0.22, "Vzz_axis": "along b", "isotope": "191Ir", "quadrupole_coupling_size_MHz": 54.1, "highest_NQR_line_MHz": 27.3}, "Ir2": {"Vzz_1e21_V_per_m2": 2.79, "asymmetry": 0.66, "Vzz_axis": "along a", "isotope": "191Ir", "quadrupole_coupling_size_MHz": 55.0, "highest_NQR_line_MHz": 29.4}}}, "structure": {"cell": {"a": 3.871, "b": 3.891, "c": 15.498}, "sites": [["W", "2a", 0, 0, 0], ["W", "4j", 0.5, 0, 0.3719], ["Rh", "4i", 0, 0, 0.2519], ["Ir", "2c", 0.5, 0.5, 0], ["Ir", "4j", 0.5, 0, 0.1235]], "relaxed_in": "r²SCAN", "starting_structure": "a calculated one from the Alexandria database"}, "ground_state": {"method": "r²SCAN", "program": "dft", "energy_above_hull_meV_per_atom": 58, "magnetic_order": "none"}, "notes_on_the_results": {"notes": ["At Ir1, a coarser mesh of k-points changes the gradient by 8%.", "By Löwdin's projections in the DFT code, Ir1's d orbitals hold 7.87 electrons, and dxy + dx²−y² − (dxz + dyz)/2 − dz² is +0.01, with z along the axis of Vzz; Ir2's d orbitals hold 7.88 electrons, and dxy + dx²−y² − (dxz + dyz)/2 − dz² is +0.02, with z along the axis of Vzz. These counts move charge from anions to cations, so they compare only between sites with like neighbours, and to about 0.03 electron. A positive imbalance makes Vzz more positive, but uneven p orbitals, which aren't counted, often outweigh it.", "The gradient at Ir1 and Ir2 is less sure than the known error says.", "At W1, W2 and Rh, a coarser mesh of k-points may change the gradient by up to a quarter, or by 0.04 × 10²¹ V/m² where it is small."]}, "run_times": {"this_property": ["r²SCAN single point with electric field gradients (8 atoms, 3,456 k-points): 88 s on 4 vCPUs (Intel Xeon).", "r²SCAN single point with electric field gradients on a coarser k-mesh as a check (8 atoms, 1,728 k-points): 93 s on 4 vCPUs (Intel Xeon).", "r²SCAN single point (8 atoms, 800 k-points): 32 s on 4 vCPUs (AMD EPYC).", "Together these used 14 vCPU-minutes."]}}